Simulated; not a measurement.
{"formula": "Cs2KNa2ReO6", "space_group": "C2/m", "property": "spin–orbit splittings at the band edges", "method": {"name": "r²SCAN with spin–orbit coupling", "program": "dft", "known_error": "In our tests on 11 semiconductors with no atom heavier than tellurium, r²SCAN's split-off energies were typically 5% under the measured ones (in Carrier and Wei, arXiv:cond-mat/0403409), while its gaps are usually too narrow, and its spin splittings have had only one test against measurement (Sakano et al., arXiv:1205.3005)."}, "notes": ["The bands, and so the gap, were made self-consistent with spin–orbit coupling, with no atom moved.", "The crystal has an inversion, which with time reversal keeps every level twofold, so no band's spins are split.", "Coordinates of k are in the reciprocal axes of the conventional cell.", "The remaining notes are on the crystal's structure and ground state.", "The gap in r²SCAN is typically 20 to 30% too narrow, by our tests."], "values": {"r²SCAN_gap_without_the_coupling_eV": 2.62, "r²SCAN_gap_with_the_coupling_eV": 2.57, "valence_top_at": "zone-boundary point k = (0, 0, 0.5)", "conduction_bottom_at": "Γ", "valence_spin_splitting_meV": 0, "valence_spin_splitting_coefficient_α_eV_Å": 0, "conduction_spin_splitting_meV": 0, "conduction_spin_splitting_coefficient_α_eV_Å": 0}, "structure": {"cell": {"a": 6.565, "b": 12.554, "c": 5.696, "beta": 107.75}, "sites": [["Cs", "4g", 0, 0.177, 0], ["K", "2c", 0, 0, 0.5], ["Na", "4h", 0, 0.3891, 0.5], ["Re", "2b", 0, 0.5, 0], ["O", "4i", 0.3092, 0, 0.1927], ["O", "8j", 0.1648, 0.3934, 0.2082]], "relaxed_in": "r²SCAN", "starting_structure": "a calculated one from the Open Quantum Materials Database"}, "ground_state": {"method": "r²SCAN", "program": "dft", "energy_above_hull_meV_per_atom": 48, "magnetic_order": "none"}, "notes_on_the_results": {"notes": ["Without the coupling, neither edge is a threefold level that lies clear of the other bands, so no split-off energy is given."]}, "run_times": {"this_property": ["r²SCAN+SOC single point with band energies (12 atoms, 40 k-points, with a search for the band edges over many further k-points): 30 s on 16 vCPUs (AMD EPYC)."]}}